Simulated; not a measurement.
{"formula": "BaInGaF6", "space_group": "P3m1", "property": "spontaneous polarisation and its reversal", "method": {"name": "r²SCAN, by the Berry phase along a path from a relaxed non-polar structure, at 0 K", "program": "The DFT code, with our own scripts for that structure, the path, the branch and the barrier", "known_error": "In our tests on 22 ferroelectric phases, the polarisation at 0 K was typically 28% from the one measured at finite temperature and usually too high, by half or more in all five with barriers under 5 meV per atom. At worst it was 6.6 times the measured one in SrBi₂Ta₂O₉ and 3.5 times in Sn₂P₂S₆, or 1.9 and 2.3 times other published values, which we took up only after seeing those misses. No measurement tests the barrier or the field."}, "notes": ["The polarisation by this route is the change from the reference, a non-polar structure halfway to the reversed crystal, on the one branch that the Berry phase follows over 6 points of a path from there to the crystal, which are interpolated and not relaxed. It is the charge that this route carries, and one that moves other atoms, or turns whole molecules, can give another size or the opposite sign.", "The reference was relaxed with its symmetry held, and is given with its own axes, origin and order of sites.", "The shifts of the crystal's sites run from the reference to the crystal, and are measured from the mean of the F atoms.", "The reference is the top of the path. Another route could be easier.", "The ideal field comes from the path's steepest slope of the energy against the polarisation, with the whole crystal turning over at once. Real crystals switch at far lower fields, by moving the walls between domains, if they don't break down first.", "Of four far references that were found, DFT was given only the one that a learned potential, PET-OMat, chose after relaxing each itself. No value here is the potential's.", "References were sought only in the crystal's primitive cell. An antipolar order that needs a larger cell wasn't tried, and could lie far lower, even below the crystal.", "The remaining notes are on the crystal's structure and ground state.", "The gap of a halide in r²SCAN is typically 25 to 35% too narrow, by our tests."], "caution": "Some of these results are doubtful; see the notes after them.", "structure": {"cell": {"a": 5.736, "c": 4.709}, "sites": [["Ba", "1a", 0, 0, 0], ["In", "1b", "1/3", "2/3", 0.4682], ["Ga", "1c", "2/3", "1/3", 0.6732], ["F", "3d", 0.5093, 0.4907, 0.9032], ["F", "3d", 0.8302, 0.1698, 0.4653]], "relaxed_in": "r²SCAN", "starting_structure": "a calculated one from the Alexandria database"}, "values": {"spontaneous_polarisation_μC_per_cm2": null, "switching_barrier_upper_bound_meV_per_atom": 279, "polar_well_depth_upper_bound_meV_per_atom": 84.4, "ideal_switching_field_upper_bound_MV_per_cm": 88.5, "polarisation_by_this_route_μC_per_cm2": 56.4, "its_components_along_the_axes_μC_per_cm2": {"c": 56.4}, "quanta_between_branches_μC_per_cm2": {"c": 56.2}, "shifts_along_the_polarisation_Å": {"Ba": 0.31, "In": 0.16, "Ga": 1.12, "F1": -0.15, "F2": 0.15}, "reference_band_gap_eV": 2.6, "reference_energy_above_the_crystal_meV_per_atom": 279, "reference_structure": {"space_group": "P-6m2", "cell": {"a": 6.022, "c": 4.09}, "sites": [["Ba", "1a", 0, 0, 0], ["In", "1d", "1/3", "2/3", 0.5], ["Ga", "1f", "2/3", "1/3", 0.5], ["F", "3j", 0.5169, 0.4831, 0], ["F", "3k", 0.8391, 0.1609, 0.5]]}}, "ground_state": {"method": "r²SCAN", "program": "dft", "energy_above_hull_meV_per_atom": 43, "magnetic_order": "none"}, "notes_on_the_results": {"notes": ["The polarisation is given as this route's and not as the crystal's, since another route gives a different one, and might be the easier if the paths were relaxed.", "The path has a gap at every point that was calculated.", "Another reference, in space group P-6m2, lies 297 meV per atom above the crystal. Its unrelaxed path's barrier is 297 meV per atom. By that route the polarisation would be 28.0 μC/cm² along −c, since other atoms end in other places, and so more or less charge is carried across the crystal.", "The search went on to far references, which take a large shear, or a shift of over 1.2 Å for some atom or 0.56 Å as a root mean square. Their paths' values are printed only for comparison, since a real crystal may well not switch by so long a route.", "A far one, in space group P312, lies 84.4 meV per atom above the crystal, which is lower than any near one, and so sets the depth of the polar well. Its unrelaxed path's barrier is 84.4 meV per atom, and it carries 28.0 μC/cm²."]}, "run_times": {"this_property": ["r²SCAN relaxation, 8 runs (9 atoms): from 14 s (80 k-points, 2 steps) to 27 s (80 k-points, 8 steps) on 4 vCPUs (Intel Xeon), summing to 2.7 min.", "r²SCAN relaxation (9 atoms, 288 k-points, 2 steps): 9 s on 16 vCPUs (Intel Xeon).", "r²SCAN single point with band energies, 8 runs (9 atoms): from 12 s (96 k-points, bands at 14 k-points) to 34 s (96 k-points, bands at 73 k-points) on 4 vCPUs (Intel Xeon), summing to 2.8 min.", "r²SCAN single point with Berry-phase polarisation, 22 runs (9 atoms): from 11 s (150 k-points) to 26 s (324 k-points) on 4 vCPUs (Intel Xeon), summing to 6.1 min.", "The learned potential PET-OMat, screening of polarisation-switching paths (9 atoms, 4 paths): 15 s on 4 vCPUs (AMD EPYC).", "Together these used 50 vCPU-minutes."]}}